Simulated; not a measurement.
{"formula": "MoNi9Ga2", "space_group": "P4/mmm", "property": "relaxed structure and formation energy", "method": {"name": "r²SCAN", "program": "dft", "known_error": "On alloys and other crystals with few anions or none in our tests, it missed measured formation enthalpies by 0.05 eV per atom and volumes by 1.5% on average. Its competing phases and elements may have used any of our builds. Put on one zero, their energies agreed within 0.13 meV per atom in nine of ten, but about one magnetic run in fifty ended in another state."}, "notes": ["A learned potential took the relaxation's first steps, and DFT finished it. No distortion of lower symmetry was looked for, except any that an order of spins or orbitals brings, so the crystal may be unstable against one.", "The hull is built from a list of measured and predicted phases of these elements, in the same method. Most of those were relaxed by a learned potential and then loosely by DFT, which in a few left the potential's cell as it was.", "In our tests the cohesive energies of 22 transition metals missed by 0.4 eV per atom on average, and a compound carries its elements' errors in proportion.", "The states at the Fermi level are averaged over about 0.1 eV.", "A label such as Ni1 counts that element's sites, in the structure's order.", "The formation energy is relative to bcc Mo, ferromagnetic fcc Ni and α-Ga.", "Our list of phases has no other structure of this formula, so none was compared."], "structure": {"cell": {"a": 3.563, "c": 10.598}, "sites": [["Mo", "1a", 0, 0, 0], ["Ni", "1c", 0.5, 0.5, 0], ["Ni", "2e", 0, 0.5, 0.5], ["Ni", "2h", 0.5, 0.5, 0.3339], ["Ni", "4i", 0, 0.5, 0.1665], ["Ga", "2g", 0, 0, 0.3387]], "relaxed_in": "r²SCAN", "before_relaxation": {"source": "a calculated one from the Alexandria database", "space_group": "P4/mmm", "cell": {"a": 3.61, "c": 10.712}, "sites": [["Mo", "1a", 0, 0, 0], ["Ni", "1c", 0.5, 0.5, 0], ["Ni", "2e", 0, 0.5, 0.5], ["Ni", "2h", 0.5, 0.5, 0.3338], ["Ni", "4i", 0, 0.5, 0.166], ["Ga", "2g", 0, 0, 0.3384]]}}, "values": {"formation_energy_eV_per_atom": -0.209, "energy_above_hull_meV_per_atom": 0, "cohesive_energy_eV_per_atom": 4.64, "band_gap_eV": 0.0, "states_at_fermi_level_per_eV_per_atom": 0.38, "unenhanced_sommerfeld_coefficient_mJ_per_K2_per_mol_of_atoms": 0.89, "density_g_per_cm3": 9.43, "volume_Å3_per_atom": 11.21, "magnetic_order": "none", "dimensions_of_bonding": 3, "is_polar": false, "nearest_neighbours_Å": {"Ni–Ga": 2.47, "Ni–Ni": 2.5, "Mo–Ni": 2.51}, "neighbours": {"Mo": "12 Ni (8 at 2.51 and 4 at 2.52 Å) [cuboctahedron]", "Ni1": "8 Ni at 2.51 Å and 4 Mo at 2.52 Å [cuboctahedron]", "Ni2": "4 Ga at 2.47 Å and 8 Ni (4 at 2.50 and 4 at 2.52 Å) [cuboctahedron]", "Ni3": "8 Ni (4 at 2.50 and 4 at 2.51 Å) and 4 Ga at 2.52 Å [cuboctahedron]", "Ni4": "2 Mo at 2.51 Å, 8 Ni (4 at 2.51 and 4 at 2.52 Å) and 2 Ga at 2.55 Å [cuboctahedron]", "Ga": "12 Ni (4 at 2.47, 4 at 2.52 and 4 at 2.55 Å) [cuboctahedron]"}, "shortest_distances_of_other_pairs_Å": {"Ga–Ga": 3.42, "Mo–Mo": 3.56, "Mo–Ga": 3.59}, "lowest_mixture_of_other_formulas": [{"formula": "MoNi12Ga3", "space_group": "P4/mmm", "share_of_atoms": 0.889, "formation_energy_eV_per_atom": -0.227, "structure_is_from": "Alexandria"}, {"formula": "MoNi3", "space_group": "Pmmn", "share_of_atoms": 0.111, "formation_energy_eV_per_atom": -0.054, "structure_is_from": "the Materials Project"}], "energy_above_that_mixture_meV_per_atom": -1}, "notes_on_the_results": {"notes": ["The relaxed crystal is itself among the listed phases, one from Alexandria.", "No lower state came from starting with parallel or opposed spins."]}, "run_times": {"relaxation_and_ground_state": ["The learned potential PET-OMat, first guess at the structure, which DFT may not use (12 atoms): 15 s on 4 vCPUs (Intel Xeon).", "r²SCAN single point, 2 runs (12 atoms): 10 s (100 k-points, spin-polarised) and 26 s (726 k-points) on 4 vCPUs (Intel Xeon 6975P-C).", "r²SCAN relaxation (12 atoms, 288 k-points, 6 steps): 16 s on 4 vCPUs (Intel Xeon 6975P-C).", "r²SCAN single point, 7 runs (12 atoms, 256 k-points, light settings): from 11 s to 41 s (spin-polarised) on 4 vCPUs (AMD EPYC), summing to 2.9 min.", "r²SCAN single point, 2 runs (24 atoms, 128 k-points, spin-polarised, light settings): 18 to 40 s each on 16 vCPUs (AMD EPYC).", "r²SCAN single point with band energies (12 atoms, 324 k-points, bands at 164 k-points): 27 s on 4 vCPUs (Intel Xeon 6975P-C).", "Together these used 33 vCPU-minutes."]}}